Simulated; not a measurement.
{"formula": "FeIrZn", "space_group": "Imm2", "property": "optical response and colour of a metal", "method": {"name": "r²SCAN", "program": "dft", "known_error": "In our tests on 21 metals, its reflectance near 633 nm missed the measured one by 4 percentage points in the median, but by 19 to 28 in copper, TiN and AuAl₂, and in an earlier test by 38 in VN."}, "notes": ["The spectrum is that of independent particles, without local fields or spin–orbit coupling. The free electrons' damping isn't calculated, but taken as 0.1 eV. The transitions between bands are smeared by 0.1 eV, and their lifetimes, which would smooth peaks and dips, are left out.", "A reflectance is a flat surface's at normal incidence, and the colour is that of its mirror reflection in daylight. They and ε are means over polarisations. The film is free-standing and has that mean ε, and the sunlight is AM1.5G. The sphere is far smaller than the wavelength, and a value for a range is a mean over photon energy.", "These are the figures of the magnetic order that is given, and can change much with that order. The plasma energy and colour can be far off if the moments are false.", "The lowest plasmon is taken as the first energy at which ε₁ rises through zero with an ε₂ under 2, or under 5 if that zero is sharp. The strongest peak of energy loss can lie far higher. Over 8 eV ε₁ often grazes zero, so the plasmon can be many eV wide, and another zero could have counted. Its energy hasn't been tested against measurement.", "The remaining notes are on the crystal's structure and ground state.", "r²SCAN puts the magnetic metals Cr, Fe and Co too low in energy beside many of their compounds, so one that has been made can seem unstable, most of all where that element is among its competing phases.", "r²SCAN can give a metal moments that are too large, or that the real one lacks, and can choose the wrong order."], "values": {"unscreened_plasma_energy_of_free_electrons_eV": 5.28, "least_unscreened_plasma_energy_over_polarisations_eV": 5.06, "polarisation_of_plasmon_and_onset": "none, as they are those of the mean ε", "lowest_plasmon_eV": 15.53, "interband_onset_eV": null, "reflectance_percent": {"450 nm": 55, "550 nm": 55, "633 nm": 56, "650 nm": 57}, "permittivity_at_633_nm": {"ε1": 0.49, "ε2": 23}, "interband_ε2": {"0.5 eV": 32, "0.75 eV": 44, "1 eV": 31, "1.25 eV": 28, "1.5 eV": 23, "2 eV": 22, "3 eV": 16, "5 eV": 7.6}, "colour_CIELAB": {"L*": 79, "a*": 2, "b*": 0, "C*": 2}, "sunlight_absorbed_by_an_opaque_piece_percent": 41, "daylight_through_a_10_nm_film_percent": 21, "width_of_hyperbolic_range_eV": 0.0, "absorption_of_a_small_sphere_in_water_um2_per_um3": {"400 to 700 nm": 13, "700 to 1350 nm": 5.0}, "mean_interband_ε2_from_800_to_2500_nm": 33}, "structure": {"cell": {"a": 2.821, "b": 3.619, "c": 7.91}, "sites": [["Fe", "2a", 0, 0, 0], ["Ir", "2a", 0, 0, 0.3377], ["Zn", "2a", 0, 0, 0.6714]], "relaxed_in": "r²SCAN", "starting_structure": "a calculated one from the Alexandria database"}, "ground_state": {"method": "r²SCAN", "program": "dft", "energy_above_hull_meV_per_atom": 94, "magnetic_order": "ferromagnetic"}, "notes_on_the_results": {"notes": ["The free electrons' plasma energy is 5.28 eV (5.1 along a, 5.4 along b and 5.4 along c). The mean ε₁ first rises through zero at 1.48 eV, but with an ε₂ of 24 that is too damped to count as a plasmon. The lowest zero that is sharp, or has little loss, is the plasmon at 15.53 eV.", "Up to 8 eV, the mean ε₂ of the transitions between bands has a local peak of 45 at 0.7 eV. It is already over 1 at 0.3 eV, the lowest energy that is looked at, so no onset is given. A clear window, in which it stays under 1 just above the plasmon, is looked for only where the plasmon lies under 5 eV.", "At 633 nm, by axis, ε is 7.2 + 23i along a, −6.1 + 22i along b and 0.30 + 23i along c. Depending on the polarisation, it reflects 52% along a, 61% along b and 56% along c, a contrast of 8 points by the unrounded values.", "The absorption of a small sphere of it in water has no strong, clear peak between 0.5 and 5 eV, but rises to 68 μm² per μm³ by 5 eV. The sphere's plasmon needs ε₁ near −3.5 and a small ε₂.", "From 1.07 eV to 2.84 eV, ε₁ is negative for one polarisation and positive for another, and that is the widest of several such stretches. But to count as hyperbolic it has to be larger in size than ε₂ in both, and no such range is 0.05 eV wide. Within that stretch it comes nearest at 1.84 eV, where ε is 8.8 + 22i along a, −8.4 + 24i along b and 1.1 + 25i along c."]}, "run_times": {"this_property": ["r²SCAN single point with independent-particle optics (3 atoms, 6,400 k-points, 3,200-point k-mesh for the optics, 50 bands, k·p interpolation between the k-points, spin-polarised): 1.7 min on 16 vCPUs (Intel Xeon)."]}}